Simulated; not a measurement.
{"formula": "PuCm6O12", "space_group": "R-3", "property": "relaxed structure and formation energy", "method": {"name": "r²SCAN+U (U = 1 eV on Pu)", "program": "dft", "known_error": "On 18 oxides and halides of Np and Pu in our tests, each left out of the fit of its elements' energies, it missed measured formation enthalpies by 0.04 eV per atom on average, but, partly against estimated enthalpies, it put some halides 0.05 to 0.27 too low."}, "notes": ["DFT took every step of the relaxation. No distortion of lower symmetry was looked for, except any that an order of spins or orbitals brings, so the crystal may be unstable against one.", "The values with spin–orbit coupling rest on a further run, with no atom moved and the spins started along c. All the others leave it out.", "The hull is built from a list of measured and predicted phases of these elements, in the same method. Most of those were relaxed by a learned potential and then loosely by DFT, which in a few left the potential's cell as it was.", "The energies of the metals with a U, and of O₂, F₂ and Cl₂, each have a shift that is fitted to measured formation enthalpies.", "The density takes Pu's mass number as 244.", "The density takes Cm's mass number as 247.", "The states at the Fermi level are averaged over about 0.1 eV.", "A label such as O1 counts that element's sites, in the structure's order.", "Our list of phases has no other structure of this formula, so none was compared.", "Nearly all the compounds of Cm from which the hull is built are copies of like elements' compounds, so a missing competing phase is likelier than usual.", "The moments on plutonium are the spins alone, without the orbital moment, which opposes the spin and is usually as large or larger. The real moments on plutonium, and their order, may be quite different, or they may vanish.", "The formation energy isn't corrected for spin–orbit coupling.", "r²SCAN+U can choose the wrong magnetic order, or give one to a crystal that really has none."], "caution": "Some of these results are doubtful; see the notes after them.", "structure": {"cell": {"a": 10.192, "c": 9.613}, "sites": [["Pu", "3a", 0, 0, 0], ["Cm", "18f", 0.0453, 0.2561, 0.6486], ["O", "18f", 0.0345, 0.2217, 0.3991], ["O", "18f", 0.0392, 0.2011, 0.8904]], "relaxed_in": "r²SCAN+U (U = 1 eV on Pu)", "before_relaxation": {"source": "a guess, made by putting other elements into another crystal's structure, with its cell estimated from like compounds, by learned potentials and a fit to DFT's volumes", "space_group": "R-3", "cell": {"a": 10.196, "c": 9.703}, "sites": [["Pu", "3a", 0, 0, 0], ["Cm", "18f", 0.0414, 0.2536, 0.6424], ["O", "18f", 0.0337, 0.2233, 0.4008], ["O", "18f", 0.0392, 0.1925, 0.8898]]}}, "values": {"formation_energy_eV_per_atom": -3.491, "energy_above_hull_meV_per_atom": 0, "band_gap_eV": 0.0, "states_at_fermi_level_per_eV_per_atom": 0.39, "unenhanced_sommerfeld_coefficient_mJ_per_K2_per_mol_of_atoms": 0.92, "density_g_per_cm3": 11.05, "volume_Å3_per_atom": 15.17, "magnetic_order": "ferromagnetic", "kind_of_order_is_decided_in_this_method": false, "net_moment_μB_per_formula_unit": 44.0, "band_gap_with_spin_orbit_eV": 0.0, "states_at_fermi_level_with_spin_orbit_per_eV_per_atom": 0.41, "dimensions_of_bonding": 3, "is_polar": false, "nearest_neighbours_Å": {"Pu–O": 2.16, "Cm–O": 2.28}, "neighbours": {"Pu": "6 O at 2.16 Å [PuO₆ octahedron, angles 82 to 98°]", "Cm": "7 O at 2.28 to 2.66 Å", "O1": "4 Cm at 2.28 to 2.42 Å", "O2": "1 Pu at 2.16 Å and 3 Cm (1 at 2.38, 1 at 2.40 and 1 at 2.66 Å)"}, "shortest_distances_of_other_pairs_Å": {"Cm–Cm": 3.72, "Pu–Cm": 3.72}, "lowest_mixture_of_other_formulas": [{"formula": "Cm7O12", "space_group": "R-3", "share_of_atoms": 0.667, "formation_energy_eV_per_atom": -3.4, "structure_is_by_analogy": true}, {"formula": "Cm2O3", "space_group": "Ia-3", "share_of_atoms": 0.175, "formation_energy_eV_per_atom": -3.588, "structure_is_by_analogy": true}, {"formula": "PuO2", "space_group": "Fm-3m", "share_of_atoms": 0.158, "formation_energy_eV_per_atom": -3.613, "structure_is_from": "the Materials Project"}], "energy_above_that_mixture_meV_per_atom": -25}, "notes_on_the_results": {"notes": ["Through its 6 O, Pu shares edges with 6 Cm, and corners with 6 Cm. Through its 7 O, Cm shares edges with 1 Pu and 8 Cm, and corners with 1 Pu and 2 Cm.", "The formation energy is relative to Pu's fitted energy, antiferromagnetic distorted double hcp Cm and O₂'s fitted energy.", "The relaxed crystal is itself among the listed phases, one built by analogy with a form of Sm₆PuO₁₂.", "Plutonium and curium have no stable isotopes, so this crystal is radioactive.", "The magnetic order is undecided, since the lowest states are too close to rank with confidence.", "Occupations of the f shells' natural orbitals, out of 1 for each spin, with U = 1 eV on Pu: Pu, majority 0.99 × 3, 0.35 × 2, 0.33, 0.01 and minority 0.21, 0.17 × 2, 0.07, 0.05 × 2, 0.01. These 5f orbitals are found without spin–orbit coupling, which would mix them, so the real states are combinations of them.", "The electrons with a U may settle in several states, and this is the lowest that a search found in this cell.", "Its Fermi level lies about 0.1 eV below a gap of about 0.9 eV, with 1 hole between them for every 19 atoms.", "The crystal comes out as a metal with its U, which suits insulators: a U favours moments, and an order of charges or orbitals that would open a gap can be missed."]}, "run_times": {"relaxation_and_ground_state": ["r²SCAN+U single point, 3 runs (19 atoms, 54 k-points, spin-polarised): 2.5 to 7.9 min each on 4 vCPUs (Intel Xeon), summing to 14 min.", "r²SCAN+U single point, 27 runs (spin-polarised): from 12 s (19 atoms, 3×3×3 k-mesh, light settings) to 25 min (19 atoms, 384 k-points) on 16 vCPUs, summing to 3.1 h.", "r²SCAN+U single point, 3 runs (spin-polarised): from 14 min (38 atoms, 60 k-points, light settings) to 46 min (76 atoms, 32 k-points, light settings) on 32 vCPUs (Intel Xeon), summing to 80 min.", "r²SCAN+U search for the lowest filling of the orbitals, 2 runs (19 atoms, spin-polarised, light settings): 2.6 min (12 k-points) and 25 min (3×3×3 k-mesh) on 4 vCPUs (Intel Xeon).", "r²SCAN+U relaxation, with its SCF unconverged (19 atoms, 81 k-points, spin-polarised, 1 step): 3.5 min on 16 vCPUs (AMD EPYC).", "r²SCAN+U relaxation, 7 runs (spin-polarised): from 10 min (19 atoms, 384 k-points, 2 steps) to 49 min (19 atoms, 81 k-points, 9 steps) on 16 vCPUs, summing to 3.2 h.", "r²SCAN+U single point, with its SCF unconverged (76 atoms, 32 k-points, spin-polarised, light settings): 44 min on 16 vCPUs (Intel Xeon).", "r²SCAN+U single point with band energies, 3 runs (19 atoms, 384 k-points, spin-polarised): from 5.3 min (bands at 70 k-points) to 9.9 min (bands at 227 k-points) on 16 vCPUs (Intel Xeon), summing to 21 min.", "r²SCAN+U single point with density of states (19 atoms, 75 k-points, 600-point k-mesh for the density of states, spin-polarised): 5.0 min on 16 vCPUs (Intel Xeon).", "r²SCAN+U+SOC single point with density of states (19 atoms, 75 k-points, 600-point k-mesh for the density of states): 28 min on 16 vCPUs (Intel Xeon).", "Together these used 175 vCPU-hours."]}}